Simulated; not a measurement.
{"formula": "AgGaS2", "space_group": "I-42d", "property": "Seebeck coefficient against doping and temperature", "of": {"carriers": "holes"}, "method": {"name": "Boltzmann equation at a constant relaxation time, on HSE06's bands with spin–orbit coupling, as our own script fitted them to its levels and r²SCAN's", "program": "The DFT code and BoltzTraP2 26.3.1"}, "notes": ["BoltzTraP2 interpolated the bands from 162 k-points that symmetry leaves distinct, and misses further points near the edges by about 1 meV.", "Each mass is that of one parabolic band with as many holes and the same conductivity or Seebeck coefficient.", "The values without an axis are for grains of all orientations side by side.", "While one sign of carrier conducts, the coefficient depends on how the relaxation time changes with energy, and not on its length. The second set of values has scattering in proportion to the density of states, which in doped crystals missed measurements by more, nearly always falling short, and sometimes had the wrong sign.", "Doping only moves the Fermi level in the static crystal's bands, which is crude at 10²¹ per cm³. Phonon drag and polarons are left out, and whether the crystal can be so doped or so heated isn't calculated.", "The remaining notes are on the crystal's structure and ground state.", "r²SCAN puts Cu's and Ag's filled d levels too high, so such a compound's gap is typically 0.6 to 1.1 eV too narrow, and can close."], "caution": "Some of these results are doubtful; see the notes after them.", "structure": {"cell": {"a": 5.756, "c": 10.391}, "sites": [["Ag", "4a", 0, 0, 0], ["Ga", "4b", 0, 0, 0.5], ["S", "8d", 0.2893, 0.25, 0.125]], "relaxed_in": "r²SCAN", "starting_structure": "a measured one from the Crystallography Open Database"}, "values": {"net_doping_per_cm3": [1e+18, 1e+19, 1e+20, 1e+21], "seebeck_coefficient_microvolt_per_K": {"300 K": [534, 342, 188, 88], "600 K": [694, 497, 308, 147], "900 K": [761, 563, 367, 184]}, "seebeck_coefficient_with_scattering_by_density_of_states_microvolt_per_K": {"300 K": [416, 225, 71, 20], "600 K": [558, 361, 178, 59], "900 K": [646, 449, 256, 103]}, "seebeck_coefficient_by_axis_microvolt_per_K": {"a": {"300 K": [567, 374, 207, 91], "600 K": [710, 513, 320, 153], "900 K": [771, 573, 376, 190]}, "c": {"300 K": [496, 305, 157, 82], "600 K": [664, 467, 282, 134], "900 K": [740, 542, 347, 169]}}, "conductivity_over_relaxation_time_1e18_per_ohm_m_s": {"300 K": [0.03, 0.29, 2.6, 20], "600 K": [0.022, 0.22, 2.1, 17], "900 K": [0.017, 0.17, 1.7, 15]}, "conductivity_over_relaxation_time_by_axis_1e18_per_ohm_m_s": {"a": {"300 K": [0.024, 0.24, 2.4, 21], "600 K": [0.021, 0.21, 2.1, 18], "900 K": [0.018, 0.18, 1.8, 16]}, "c": {"300 K": [0.042, 0.4, 3.0, 18], "600 K": [0.023, 0.23, 2.1, 16], "900 K": [0.016, 0.16, 1.6, 13]}}, "fermi_level_below_the_valence_band_top_eV": {"300 K": [-0.09, -0.02, 0.05, 0.17], "600 K": [-0.26, -0.14, -0.02, 0.14], "900 K": [-0.47, -0.29, -0.11, 0.09]}, "conductivity_mass_in_electron_masses": {"300 K": [0.94, 0.96, 1.1, 1.4], "600 K": [1.3, 1.3, 1.3, 1.6], "900 K": [1.6, 1.6, 1.7, 1.9]}, "seebeck_mass_in_electron_masses": {"300 K": [1.4, 1.4, 1.9, 3.1], "600 K": [2.4, 2.4, 2.5, 3.0], "900 K": [2.7, 2.7, 2.7, 2.8]}, "highest_power_factor_over_relaxation_time_1e10_W_per_m_K2_s": {"300 K": 16, "600 K": 38, "900 K": 51}, "doping_at_that_power_factor_per_cm3": {"300 K": 9e+20, "600 K": 1e+21, "900 K": 1e+21}, "seebeck_coefficient_at_that_power_factor_microvolt_per_K": {"300 K": 92, "600 K": 147, "900 K": 184}, "with_a_coefficient_of_at_least_100_microvolt_per_K": {"highest_power_factor_over_relaxation_time_1e10_W_per_m_K2_s": {"300 K": 16}, "doping_at_that_power_factor_per_cm3": {"300 K": 7e+20}, "seebeck_coefficient_at_that_power_factor_microvolt_per_K": {"300 K": 101}}, "gap_of_these_bands_eV": 2.24}, "ground_state": {"method": "r²SCAN", "program": "dft", "energy_above_hull_meV_per_atom": 0, "magnetic_order": "none"}, "notes_on_the_results": {"notes": ["The bands are r²SCAN's, corrected by a fit to HSE06's own levels at 44 k-points. Near the edges the fit misses a point that is left out of it by about 2 meV, on average.", "The bands have a gap of 2.24 eV, against a gap of 1.56 eV in r²SCAN with spin–orbit coupling.", "Within 0.3 eV of their top, the valence bands have maxima at Γ (one valley) and at Γ (one valley, shared by 2 bands, 0.27 eV lower).", "The highest power factor is sought among the dopings of 10¹⁷ to 10²¹ per cm³ that give the coefficient the carriers' own sign, and leave the Fermi level within 0.5 eV of the gap. At 600 and 900 K it is still rising at one of those limits. At 300 K its coefficient is under 100 μV/K in size, so the carriers' own conduction of heat would leave a poor thermoelectric."], "on_the_method": {"known_error": "In our only tests with gaps over 1 eV in r²SCAN, on three oxides and TiCoSb, whose gaps reach 2.2 eV, it fell short of all 14 measured coefficients, typically by a third."}}, "run_times": {"this_property": ["r²SCAN+SOC single point with band energies, 3 runs (8 atoms, 75 k-points): from 11 s (bands at 30 k-points) to 21 s (bands at 86 k-points) on 16 vCPUs (AMD EPYC), summing to 51 s.", "r²SCAN+SOC single point with band energies, 3 runs (8 atoms, 75 k-points): from 16 s (bands at 3 k-points) to 18 s (bands at 13 k-points) on 4 vCPUs (AMD EPYC), summing to 50 s.", "Gaussian-process model of a hybrid's correction to the bands, 3 runs: 2 s each on 4 vCPUs (AMD EPYC), summing to 6 s.", "HSE06+SOC single point with band energies, 2 runs (8 atoms, 3×3×3 k-mesh, light settings): 1.8 min (bands at 17 k-points) and 3.4 min (bands at 21 k-points) on 16 vCPUs (AMD EPYC).", "BoltzTraP2, band interpolation and Boltzmann transport (8 atoms, 10 bands, 162 irreducible k-points): 6 s on 4 vCPUs (AMD EPYC).", "BoltzTraP2, band interpolation and search for valleys (8 atoms, 10 bands, 162 irreducible k-points): 4 s on 4 vCPUs (AMD EPYC).", "Together these used 1.7 vCPU-hours."]}}